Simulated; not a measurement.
{"material": "amorphous Zr₀.₇Ti₀.₃O₁.₂₂N₀.₅₂ on monolayer WSe₂", "family": "amorphous insulators on monolayer channels", "design": {"channel": "WSe2", "host": "Zr", "guest": "Ti", "share": 0.3, "nitrogen": 0.3}, "what": "one cell of amorphous Zr₀.₇Ti₀.₃O₁.₂₂N₀.₅₂", "formula": "Ti11Zr27N20O46", "method": "Quenched from the melt with the learned potential PET-MAD, which also gave the vibrations, and relaxed with its cell in r²SCAN (our DFT code). The gap with vibrations is from one snapshot, so its difference from the gap at rest is noisy. A gap is at Γ. It passes over one filled level for every 20 anions, and up to as many empty ones that are spread over fewer than ten atoms. The optical permittivity is from r²SCAN in VASP.", "check_against_measurements": {"summary": "This method failed its check, against 20 barriers for holes by photoemission on MoS₂ and WS₂ of one or more layers. A change of insulator was 1.31 eV off (root mean square), where 0.5 was allowed and predicting no change gives 1.28. The values were 1.0 eV off, and the worst, one each of TiO₂ and ZnO, 2.5 eV. Three changes of channel on silica were 0.95 eV off, against 0.57. Six conduction edges by internal photoemission were from 0.4 eV too low to 1.4 eV too high. These figures are from before hydrogen was tethered to the anions in the melt. The channel's gap, which the barrier for electrons subtracts, is unchecked, as are the density, the permittivity and the bonds.", "properties": {}}, "caveats": ["By our own rule, a cell is partly crystallised if its cations' strongest Bragg peak is over half a perfect crystal's. Glassy ones have 0.15 to 0.4 of it, and some lie between.", "The hybrid's gaps of these glasses can miss those of real films by about 2 eV either way. Silica's is 9.9 eV against a measured 8.9 (Afanas'ev and Stesmans, 2000)."], "quench_ps": 13.8, "partly_crystallised": false, "density_g_cm3": 4.964, "optical_permittivity_zz": 5.868, "gap_ev": {"r2scan": 2.727, "hse06": 3.612, "dielectric_dependent_pbe0": 3.73, "dielectric_dependent_pbe0_with_vibrations": 3.588}, "cations": {"Ti": {"anions_around": 5.0, "median_bond_angstrom": 1.935}, "Zr": {"anions_around": 6.259, "median_bond_angstrom": 2.159}}, "largest_force_left_ev_angstrom": 0.046, "structure_from_learned_potential": {"lattice_angstrom": [[11.01, 0.0, 0.0], [0.0, 11.01, 0.0], [0.0, 0.0, 11.01]], "sites_fractional": [["N", 0.3299, 0.7314, 0.5361], ["Ti", 0.3463, 0.4112, 0.9836], ["Zr", 0.5143, 0.3528, 0.5191], ["O", 0.8362, 0.0357, 0.5863], ["Ti", 0.131, 0.0143, 0.2396], ["O", 0.0992, 0.6659, 0.0651], ["O", 0.0126, 0.8232, 0.817], ["Ti", 0.5114, 0.7588, 0.4612], ["O", 0.668, 0.2277, 0.8605], ["O", 0.9153, 0.4732, 0.3855], ["Zr", 0.3225, 0.0915, 0.6877], ["O", 0.39, 0.8985, 0.0511], ["N", 0.1849, 0.1922, 0.7561], ["O", 0.2103, 0.9211, 0.6512], ["Zr", 0.2709, 0.7441, 0.0254], ["Zr", 0.9406, 0.7568, 0.1548], ["O", 0.5667, 0.6789, 0.609], ["O", 0.731, 0.1127, 0.3628], ["Zr", 0.2911, 0.0511, 0.9901], ["O", 0.2277, 0.2712, 0.3226], ["O", 0.3974, 0.0216, 0.8361], ["Zr", 0.5506, 0.5448, 0.749], ["N", 0.8524, 0.587, 0.082], ["O", 0.4916, 0.2236, 0.3653], ["N", 0.8358, 0.2716, 0.6852], ["O", 0.0625, 0.3727, 0.722], ["O", 0.0508, 0.051, 0.5344], ["O", 0.5801, 0.9836, 0.2368], ["O", 0.362, 0.4056, 0.1636], ["O", 0.0404, 0.3889, 0.18], ["Zr", 0.5288, 0.8705, 0.8995], ["Zr", 0.9822, 0.6517, 0.452], ["Zr", 0.6746, 0.6267, 0.022], ["O", 0.2074, 0.4145, 0.5345], ["O", 0.5989, 0.1696, 0.5681], ["N", 0.1823, 0.4025, 0.937], ["O", 0.3926, 0.2575, 0.6377], ["Zr", 0.0071, 0.1896, 0.645], ["N", 0.6249, 0.9531, 0.756], ["Zr", 0.8186, 0.3908, 0.5315], ["O", 0.671, 0.4853, 0.8893], ["O", 0.8725, 0.6743, 0.3032], ["N", 0.1418, 0.5779, 0.3853], ["N", 0.9396, 0.5536, 0.846], ["O", 0.1858, 0.9045, 0.937], ["Zr", 0.2496, 0.7472, 0.7043], ["Ti", 0.5534, 0.1932, 0.9885], ["O", 0.2833, 0.071, 0.1818], ["Zr", 0.019, 0.4963, 0.0269], ["Zr", 0.5456, 0.0301, 0.4245], ["Ti", 0.6709, 0.2533, 0.291], ["O", 0.3401, 0.7324, 0.1957], ["Zr", 0.277, 0.387, 0.7163], ["Zr", 0.441, 0.5675, 0.2111], ["N", 0.0017, 0.1121, 0.2773], ["Zr", 0.0945, 0.3835, 0.3701], ["O", 0.9774, 0.2871, 0.4884], ["O", 0.1089, 0.1304, 0.0083], ["Zr", 0.9931, 0.9017, 0.6402], ["Zr", 0.7828, 0.4987, 0.249], ["N", 0.3838, 0.2226, 0.0052], ["N", 0.422, 0.8871, 0.3719], ["N", 0.6774, 0.3873, 0.4019], ["N", 0.855, 0.8335, 0.0026], ["Zr", 0.8908, 0.0125, 0.399], ["Ti", 0.6655, 0.8167, 0.6658], ["O", 0.0656, 0.9028, 0.1333], ["O", 0.5471, 0.7071, 0.3063], ["Ti", 0.4819, 0.846, 0.2034], ["O", 0.5922, 0.0336, 0.9941], ["O", 0.6465, 0.4264, 0.6422], ["Zr", 0.858, 0.725, 0.8456], ["Ti", 0.2856, 0.5563, 0.4791], ["Zr", 0.728, 0.9514, 0.109], ["Ti", 0.0348, 0.5386, 0.7122], ["Zr", 0.3712, 0.2354, 0.22], ["Zr", 0.7085, 0.1151, 0.6952], ["N", 0.9433, 0.3193, 0.9557], ["N", 0.4221, 0.4328, 0.8381], ["N", 0.613, 0.5271, 0.1604], ["O", 0.9048, 0.5452, 0.5957], ["Ti", 0.0993, 0.2653, 0.8942], ["O", 0.3725, 0.7581, 0.8456], ["N", 0.648, 0.7162, 0.8342], ["Zr", 0.937, 0.2221, 0.1312], ["N", 0.6229, 0.8825, 0.5054], ["N", 0.7957, 0.3163, 0.1966], ["O", 0.8606, 0.0735, 0.0437], ["O", 0.3674, 0.5853, 0.0262], ["Ti", 0.2861, 0.8982, 0.4709], ["O", 0.9717, 0.051, 0.7823], ["O", 0.1647, 0.9102, 0.3616], ["O", 0.8397, 0.9047, 0.2469], ["O", 0.5713, 0.2339, 0.1463], ["Zr", 0.7995, 0.3624, 0.8437], ["O", 0.3714, 0.0429, 0.5183], ["O", 0.4136, 0.4903, 0.6123], ["Zr", 0.0017, 0.9637, 0.9469], ["O", 0.071, 0.7106, 0.6198], ["O", 0.9471, 0.8434, 0.465], ["O", 0.4126, 0.4963, 0.3855], ["O", 0.2048, 0.5704, 0.7425], ["O", 0.8321, 0.7966, 0.676], ["N", 0.6038, 0.7997, 0.0755]]}, "structure_after_r2scan": {"lattice_angstrom": [[10.816, 0.004, -0.054], [0.004, 10.971, -0.022], [-0.054, -0.022, 11.293]], "sites_fractional": [["N", 0.3307, 0.7336, 0.5376], ["Ti", 0.3551, 0.417, 0.9797], ["Zr", 0.5128, 0.3426, 0.5201], ["O", 0.8281, 0.0276, 0.5875], ["Ti", 0.1347, 0.0156, 0.2421], ["O", 0.1068, 0.6691, 0.0591], ["O", 0.006, 0.8264, 0.8186], ["Ti", 0.5095, 0.7563, 0.4613], ["O", 0.6701, 0.2257, 0.8647], ["O", 0.9068, 0.476, 0.3926], ["Zr", 0.3241, 0.086, 0.6912], ["O", 0.3911, 0.8956, 0.0524], ["N", 0.1863, 0.1915, 0.7578], ["O", 0.2051, 0.9227, 0.6526], ["Zr", 0.2806, 0.7408, 0.0208], ["Zr", 0.9483, 0.7652, 0.1488], ["O", 0.5658, 0.6767, 0.6081], ["O", 0.729, 0.1071, 0.3677], ["Zr", 0.2918, 0.0501, 0.9913], ["O", 0.2161, 0.2818, 0.2998], ["O", 0.3935, 0.0176, 0.8406], ["Zr", 0.5507, 0.5444, 0.7444], ["N", 0.8474, 0.5973, 0.0645], ["O", 0.4832, 0.2193, 0.3647], ["N", 0.8358, 0.2696, 0.6872], ["O", 0.0644, 0.3751, 0.7215], ["O", 0.0437, 0.0513, 0.5359], ["O", 0.5806, 0.9811, 0.2375], ["O", 0.3645, 0.4117, 0.1581], ["O", 0.0132, 0.416, 0.1823], ["Zr", 0.5296, 0.8707, 0.9], ["Zr", 0.9752, 0.6541, 0.4556], ["Zr", 0.6557, 0.6172, 0.0244], ["O", 0.2161, 0.3938, 0.5267], ["O", 0.5975, 0.1649, 0.5664], ["N", 0.1862, 0.4105, 0.9382], ["O", 0.3973, 0.2502, 0.6457], ["Zr", 0.0093, 0.1906, 0.6476], ["N", 0.6188, 0.9545, 0.7578], ["Zr", 0.8139, 0.3895, 0.5343], ["O", 0.6705, 0.4864, 0.885], ["O", 0.8983, 0.6695, 0.2892], ["N", 0.139, 0.5746, 0.4049], ["N", 0.945, 0.5582, 0.8432], ["O", 0.1852, 0.9053, 0.9385], ["Zr", 0.2477, 0.7497, 0.7004], ["Ti", 0.5584, 0.1946, 0.9939], ["O", 0.2862, 0.0738, 0.1785], ["Zr", 0.0187, 0.503, 0.0186], ["Zr", 0.541, 0.0287, 0.4227], ["Ti", 0.6713, 0.2503, 0.2954], ["O", 0.3431, 0.725, 0.1908], ["Zr", 0.2768, 0.3812, 0.7128], ["Zr", 0.4496, 0.5654, 0.2182], ["N", 0.0033, 0.1153, 0.2766], ["Zr", 0.0909, 0.3837, 0.3796], ["O", 0.9744, 0.286, 0.4923], ["O", 0.1123, 0.1357, 0.0038], ["Zr", 0.9846, 0.901, 0.6442], ["Zr", 0.8114, 0.4942, 0.2312], ["N", 0.3866, 0.2266, 0.0023], ["N", 0.4152, 0.8852, 0.3677], ["N", 0.6729, 0.3747, 0.4099], ["N", 0.8574, 0.8447, 0.002], ["Zr", 0.894, 0.0124, 0.4015], ["Ti", 0.6597, 0.8162, 0.6677], ["O", 0.0706, 0.9105, 0.131], ["O", 0.5522, 0.7097, 0.3095], ["Ti", 0.485, 0.8437, 0.2033], ["O", 0.5911, 0.0338, 0.9979], ["O", 0.648, 0.4231, 0.6438], ["Zr", 0.8509, 0.7255, 0.855], ["Ti", 0.2883, 0.5509, 0.4894], ["Zr", 0.7311, 0.9544, 0.1121], ["Ti", 0.0317, 0.5428, 0.708], ["Zr", 0.3706, 0.2407, 0.2138], ["Zr", 0.7076, 0.1119, 0.6938], ["N", 0.9463, 0.3228, 0.9545], ["N", 0.4213, 0.4334, 0.8334], ["N", 0.6271, 0.5217, 0.1726], ["O", 0.8995, 0.5477, 0.5974], ["Ti", 0.1027, 0.2705, 0.8941], ["O", 0.3665, 0.7557, 0.8455], ["N", 0.6413, 0.7181, 0.8346], ["Zr", 0.9427, 0.2243, 0.1313], ["N", 0.6159, 0.8816, 0.5091], ["N", 0.7958, 0.3055, 0.1992], ["O", 0.8603, 0.0805, 0.0463], ["O", 0.4097, 0.5891, 0.0242], ["Ti", 0.2837, 0.8968, 0.4689], ["O", 0.9669, 0.0544, 0.7805], ["O", 0.153, 0.9125, 0.3653], ["O", 0.8458, 0.9046, 0.2457], ["O", 0.5696, 0.2329, 0.151], ["Zr", 0.798, 0.3596, 0.8414], ["O", 0.3683, 0.0389, 0.5215], ["O", 0.4159, 0.4831, 0.611], ["Zr", 0.001, 0.9689, 0.9428], ["O", 0.0657, 0.7158, 0.6235], ["O", 0.9348, 0.8414, 0.4708], ["O", 0.4106, 0.5014, 0.3874], ["O", 0.2099, 0.5664, 0.7155], ["O", 0.8261, 0.7909, 0.6828], ["N", 0.6072, 0.7977, 0.0779]]}, "run_times": ["r²SCAN and HSE06 on the channel in our DFT code, 2 runs (3 to 12 atoms): 24 to 45 s each on 16 vCPUs (AMD EPYC, Intel Xeon).", "melt, quench and vibrations of the glass with PET-MAD, 6 runs (104 atoms): 1,508 to 2,267 s each on 4 vCPUs (AMD EPYC).", "r²SCAN relaxation of the glass in our DFT code, 6 runs (104 atoms): 190 to 417 s each on 16 vCPUs (AMD EPYC).", "levels of the glass in our DFT code, once with HSE06 and twice with dielectric-dependent PBE0, 6 runs (104 atoms): 248 to 750 s each on 16 vCPUs (AMD EPYC).", "melt and quench of the film with PET-MAD, 16 runs (132 atoms): 937 to 2,242 s each on 4 vCPUs (AMD EPYC, Intel Xeon).", "relaxation of the sheet on the film with PET-MAD and D3, 16 runs (168 atoms): 488 to 747 s each on 4 vCPUs (AMD EPYC).", "r²SCAN+rVV10 relaxation of the stack in our DFT code, 16 runs (168 atoms): 100 to 163 s each on 16 vCPUs (AMD EPYC)."]}